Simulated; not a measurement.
{"formula": "NaBe4SbO7", "space_group": "P6_3mc", "property": "electric field gradients and quadrupole couplings", "method": {"name": "r²SCAN", "program": "dft", "known_error": "In our tests on 74 crystals, 83 quadrupole couplings of various elements lay typically 10% from the measured ones, and within 25% four times in five, though small ones can be far off."}, "notes": ["The gradients are for atoms at rest. Vzz is the tensor's principal value of largest size. A coupling is the size of eQVzz/h, for the isotope's tabulated quadrupole moment Q (Stone, IAEA, INDC(NDS)-0833, 2021). A site's number counts its element's sites in the structure's order.", "Spin–orbit coupling is left out, which can move the gradients at and beside Sb. In our tests it moved some heavy elements' by next to nothing, and Bi's in Bi₂Se₃ by over half.", "The remaining notes are on the crystal's structure and ground state.", "The gap in r²SCAN is typically 20 to 30% too narrow, by our tests."], "values": {"sites": {"Na": {"Vzz_1e21_V_per_m2": 0.009, "asymmetry": 0.0, "isotope": "23Na", "quadrupole_coupling_size_MHz": 0.023, "highest_NQR_line_MHz": 0.011}, "Be1": {"Vzz_1e21_V_per_m2": 0.06, "asymmetry": 0.0, "isotope": "9Be", "quadrupole_coupling_size_MHz": 0.077, "highest_NQR_line_MHz": 0.039}, "Be2": {"Vzz_1e21_V_per_m2": 0.062, "asymmetry": 0.22, "isotope": "9Be", "quadrupole_coupling_size_MHz": 0.08, "highest_NQR_line_MHz": 0.04}, "Sb": {"Vzz_1e21_V_per_m2": -0.29, "asymmetry": 0.0, "Vzz_axis": "along c", "isotope": "121Sb", "quadrupole_coupling_size_MHz": 3.74, "highest_NQR_line_MHz": 1.12}, "O1": {"Vzz_1e21_V_per_m2": -0.088, "asymmetry": 0.0, "isotope": "17O", "quadrupole_coupling_size_MHz": 0.054, "highest_NQR_line_MHz": 0.016}, "O2": {"Vzz_1e21_V_per_m2": 7.84, "asymmetry": 0.73, "isotope": "17O", "quadrupole_coupling_size_MHz": 4.85, "highest_NQR_line_MHz": 1.34}, "O3": {"Vzz_1e21_V_per_m2": 7.82, "asymmetry": 0.74, "isotope": "17O", "quadrupole_coupling_size_MHz": 4.84, "highest_NQR_line_MHz": 1.34}}}, "structure": {"cell": {"a": 5.434, "c": 8.86}, "sites": [["Na", "2b", "1/3", "2/3", 0], ["Be", "2a", 0, 0, 0.0646], ["Be", "6c", 0.1657, 0.8343, 0.3125], ["Sb", "2b", "1/3", "2/3", 0.6254], ["O", "2a", 0, 0, 0.2504], ["O", "6c", 0.1614, 0.8386, 0.4972], ["O", "6c", 0.4954, 0.5046, 0.2544]], "relaxed_in": "r²SCAN", "starting_structure": "a measured one from the Crystallography Open Database"}, "ground_state": {"method": "r²SCAN", "program": "dft", "energy_above_hull_meV_per_atom": 0, "magnetic_order": "none"}, "notes_on_the_results": {"notes": ["By Löwdin's projections, Sb's p orbital along the axis of Vzz holds 0.58 electrons, and the two across it 0.57 each on average. These counts move charge from anions to cations, so they compare only between sites with like neighbours, and to about 0.03 electron. In our tests an imbalance of under 0.2 electron followed the gradient poorly."]}, "run_times": {"this_property": ["r²SCAN single point with electric field gradients (26 atoms, 245 k-points): 13 s on 4 vCPUs (AMD EPYC).", "r²SCAN single point (26 atoms, 245 k-points): 22 s on 4 vCPUs (AMD EPYC).", "Together these used 2.3 vCPU-minutes."]}}